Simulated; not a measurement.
{"formula": "Co4PtAl5", "space_group": "P4/mmm", "property": "Bader charges", "method": {"name": "r²SCAN, with Bader's analysis of the density", "program": "our DFT code", "known_error": "In our tests on over 100 crystals, our DFT code's and VASP's mean charges of an element differed by 0.01 e in the median, and by about 0.3 e at most, in perchlorates, where our DFT code's match a calculation with all the electrons."}, "notes": ["Sites are numbered by element in the order of the structure's list, and are given only where an element's atoms differ by 0.05 e or more.", "A Bader charge is not an oxidation state: in a salt it's usually smaller, and in an alloy it also counts how the atoms share the space.", "Our own script averages the atoms' charges, and gives any maximum of the density on a bond between two like atoms of a non-metal or metalloid to those atoms.", "Electrons between the atoms, as in an electride, count as an atom's unless the density has a maximum there.", "The values leave out spin–orbit coupling.", "The remaining notes are on the crystal's structure and ground state.", "r²SCAN puts the magnetic metals Cr, Fe and Co too low in energy beside many of their compounds, so one that has been made can seem unstable, most of all where that element is among its competing phases.", "r²SCAN can give a metal moments that are too large, or that the real one lacks, and can choose the wrong order."], "caution": "The crystal's structure or ground state is in some doubt; see the notes after the results.", "values": {"mean_charges_e": {"Co": -2.01, "Pt": -2.02, "Al": 2.01}, "charges_of_unlike_sites_e": {"Al1": 1.96, "Al2": 2.08, "Al3": 1.96}, "mean_basin_volumes_Å3": {"Co": 18.1, "Pt": 22.3, "Al": 5.2}}, "structure": {"cell": {"a": 2.873, "c": 14.592}, "sites": [["Co", "2g", 0, 0, 0.2081], ["Co", "2g", 0, 0, 0.4033], ["Pt", "1a", 0, 0, 0], ["Al", "1d", 0.5, 0.5, 0.5], ["Al", "2h", 0.5, 0.5, 0.1159], ["Al", "2h", 0.5, 0.5, 0.3077]], "relaxed_in": "r²SCAN", "starting_structure": "a calculated one from the Alexandria database"}, "ground_state": {"method": "r²SCAN", "program": "our DFT code", "energy_above_hull_meV_per_atom": 29, "magnetic_order": "antiferromagnetic"}, "notes_on_the_results": {"notes": ["The remaining notes are on the crystal's structure and ground state.", "In its magnetic order, a distortion strains the crystal by up to 1.7%, which is averaged out in the structure that is given."]}, "run_times": {"this_property": ["Our DFT code, r²SCAN single point with Bader charges (20 atoms, 392 k-points, spin-polarised): 93 s on 16 vCPUs (AMD EPYC)."]}}